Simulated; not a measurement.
{"formula": "AgBi3O2(PO4)2", "space_group": "P1", "property": "point defect", "of": {"defect": "F on O's site", "site": ["O", "1a", 0.8249, 0.3502, 0.0138]}, "method": {"name": "HSE06 supercell at one k-point, with the atoms held where r²SCAN left them after a search in PBEsol, and corrected for its size", "program": "VASP 6.6.1, with our DFT code for the band gap and the permittivities, and pydefect 0.10.1 for the correction"}, "notes": ["Only the nearest neighbours are listed, so longer bonds may be left out.", "In such a compound of Bi, HSE06's gap may be too wide as well as too narrow, and the levels' depths err with it.", "The remaining notes are on the crystal's structure and ground state.", "r²SCAN puts Cu's and Ag's filled d levels too high, so such a compound's gap is typically 0.8 to 1.5 eV too narrow, and can close.", "With spin–orbit coupling a gap in r²SCAN is usually too narrow, so it needn't be nearer the real one than the gap without."], "values": {"host_band_gap_eV": 3.72, "stable_charges": [1, -1], "further_charges_may_be_stable": true, "transition_levels": [{"charges": "+1/-1", "above_valence_band_eV": 3.01, "below_conduction_band_eV": 0.71}]}, "structure": {"cell": {"a": 5.673, "b": 6.636, "c": 6.885, "alpha": 105.64, "beta": 109.56, "gamma": 99.34}, "sites": [["Ag", "1a", 0, 0, 0], ["Bi", "1a", 0.18, 0.5857, 0.072], ["Bi", "1a", 0.4304, 0.1922, 0.7336], ["Bi", "1a", 0.7499, 0.4104, 0.327], ["P", "1a", 0.3911, 0.6506, 0.6555], ["P", "1a", 0.8098, 0.9665, 0.4295], ["O", "1a", 0.2112, 0.6411, 0.4251], ["O", "1a", 0.2132, 0.5123, 0.7303], ["O", "1a", 0.3527, 0.3189, 0.064], ["O", "1a", 0.5036, 0.8876, 0.8157], ["O", "1a", 0.5965, 0.0818, 0.4408], ["O", "1a", 0.6054, 0.5406, 0.6436], ["O", "1a", 0.6696, 0.7254, 0.2754], ["O", "1a", 0.8249, 0.3502, 0.0138], ["O", "1a", 0.9751, 0.0839, 0.3334], ["O", "1a", 0.9912, 0.9746, 0.6555]], "relaxed_in": "r²SCAN", "starting_structure": "a guess, made by putting other elements into another crystal's structure, and relaxing or resizing it with learned potentials"}, "ground_state": {"method": "r²SCAN", "program": "our DFT code", "energy_above_hull_meV_per_atom": 5, "magnetic_order": "none"}, "notes_on_the_results": {"notes": ["Charges from +1 to −1 were calculated, in a supercell of 80 atoms whose images lie 10.8 Å apart. There, at one mean-value k-point, away from Γ, VASP relaxed 13 defect structures with PBEsol, and then, with r²SCAN, the best at each charge that the defect held. A relaxation stops, often at its first step in the second functional, once it is predicted to gain under 4 meV more in the first or 8 meV in the second, and that gain is counted. One that runs out of steps may have up to 50 meV left. The size correction (after Kumagai and Oba) uses a static permittivity of 17 to 32 by axis. Of three sites it is on the one that is lowest at a charge of +1, by 1.24 and 1.26 eV in PBEsol. Its other charges were started only there, and on another site its levels may differ. Of the ten sites that O has, only three were calculated.", "VASP then ran HSE06 on four of the defect's structures and on the perfect cell, with the atoms held. Those are the states that were stable in r²SCAN or might become so, and the hybrid hasn't tested any other charge. The valence-band top is the perfect cell's highest level, moved by r²SCAN's step from its k-point to the true top, and the gap of 3.7 eV is HSE06's by our DFT code. These values leave out spin–orbit coupling, which narrows the ground state's gap by 0.46 eV.", "As the Fermi level rises through the gap, the defect's charge goes from +1 to −1. (+1/−1) lies 3.01 eV above the valence-band top and 0.71 eV below the conduction-band bottom. It takes more than one electron at once, but there the charge 0 lies 0.09 eV higher, so near that a negative U isn't shown.", "Counting from the valence-band top, the study from r²SCAN's energies, in the same gap, has (+1/0) at 2.72 eV; (0/−1) unsettled at 3.25 eV. That study's energy at a charge of 0 isn't plain r²SCAN's, whose self-interaction tends to spread a carrier. The trapped electron's energy is taken from its orbital, as calculated in the same structure without that carrier.", "At a charge of +1, it has 3 Bi at 2.33 to 2.55 Å, 1 Ag at 2.75 Å and 2 O at 2.82 Å, where O had 3 Bi at 2.18 to 2.28 Å, 1 Ag at 2.66 Å and 2 O at 2.80 to 2.84 Å. At a charge of −1, it has 3 Bi at 2.26 to 2.58 Å, 1 O at 2.67 Å and 1 Ag at 2.73 Å, where O had 3 Bi at 2.18 to 2.28 Å, 1 Ag at 2.66 Å and 1 O at 2.80 Å, and one O atom has moved 0.7 Å away from the defect's site.", "With self-interaction taken out, the study in r²SCAN traps an electron 1.00 eV from the conduction-band bottom, at a charge of 0. Methods can differ by half an eV or more on such a carrier, even on one structure."], "on_the_method": {"known_error": "Twenty donors' levels were 0.13 eV from measured ones on average, but the eight deeper than 0.1 eV were 0.3 off and the worst 1.2."}}, "run_times": {"this_property": ["Our DFT code, r²SCAN single point (16 atoms, 48 k-points): 19 s on 4 vCPUs (AMD EPYC).", "Our DFT code, HSE06 single point with band energies (16 atoms, 48 k-points, bands at 3 k-points): 3.0 min on 16 vCPUs (AMD EPYC).", "Our DFT code, r²SCAN single point with band energies (16 atoms, 100 k-points, bands at 4 k-points): 12 s on 16 vCPUs (AMD EPYC).", "Our DFT code, r²SCAN DFPT Γ-point phonons, permittivity and Born charges with their ground state (16 atoms, 80 k-points, further k-points of its own for the field's response): 92 s on 16 vCPUs (AMD EPYC).", "pydefect, finite-size charge corrections, 22 runs: 2 to 4 s each on 4 vCPUs, summing to 63 s.", "Its runs, timed or not, include those on the perfect crystal, and the semilocal search for the defect's structures."]}}